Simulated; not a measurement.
{"formula": "CaNi2Sn2", "space_group": "C2/m", "property": "orbital make-up of the electronic states", "method": {"name": "r²SCAN, with Löwdin's projections of the states", "program": "our DFT code", "known_error": "In our tests on 61 crystals, our DFT code and VASP agreed within 0.05 eV on a centre and 1 point on a share nine times in ten, but another choice of orbitals often changes a share by 10 to 60% of itself, and typically moves a centre by 0.1 eV, or by 0.3 for an early metal's d and 0.7 for a metal's p."}, "notes": ["Our DFT code projects the states on free atoms' orbitals, made orthogonal by Löwdin's method, and our own script averages over energy, so counts and shares are approximate.", "A shell's centre is the mean energy of the middle 80% of its filled states, over all its element's atoms, and its marks are the means around their 10% and 90% points. Its count includes its share of the bonds, so a formally empty shell has one too.", "Energies are from the Fermi level, and states are counted down to −12 eV, or −17 for Sn 5s and Sn 5p. A shell may have gaps between its marks, so its centre is a mean and needn't be a level. Weight in a distant band can pull a mark far out, and the centre too.", "Densities of states are of both spins, and are converged to about 5%, except beside narrow peaks and in dips. Those at the Fermi level are averaged over about 0.1 eV, so beside a steep edge they take in its tail.", "The rest of the states lies in shells that aren't named, such as most elements' outer s, or in no orbital, as between the atoms. Most metals' empty p shells aren't projected on, so their neighbours' counts and shares take in part of that weight.", "The empty d shell of Ca is projected on for the shares, and not for the counts.", "The d shell of Ca is wide enough to take in part of the neighbours' states, so its weight at the Fermi level can be too high.", "These states are calculated without spin–orbit coupling, which would split Sn 5p."], "structure": {"cell": {"a": 10.608, "b": 4.232, "c": 4.704, "beta": 107.03}, "sites": [["Ca", "2a", 0, 0, 0], ["Ni", "4i", 0.2556, 0, 0.8513], ["Sn", "4i", 0.3512, 0, 0.4096]], "relaxed_in": "r²SCAN", "starting_structure": "a calculated one, made by putting other elements into a structure from the Materials Project or the Crystallography Open Database and relaxing it with the learned potential PET-OMat"}, "values": {"filled_shells": {"Ni 3d": {"electrons_per_atom": 9.0, "centre_eV": -1.77, "lower_mark_eV": -3.0, "upper_mark_eV": -0.8}, "Sn 5s": {"electrons_per_atom": 1.5, "centre_eV": -7.67, "lower_mark_eV": -9.7, "upper_mark_eV": -2.9}, "Sn 5p": {"electrons_per_atom": 3.1, "centre_eV": -3.03, "lower_mark_eV": -6.1, "upper_mark_eV": -0.7}}, "states_at_the_fermi_level_per_eV_per_atom": 0.56, "mean_states_per_eV_per_atom_in_ranges_from_the_fermi_level": {"−1.5 to 0 eV": 1.19, "−0.3 to 0 eV": 0.55, "0 to 0.3 eV": 0.6, "0 to 1.5 eV": 0.41}, "shares_at_the_fermi_level_percent": {"Ni 3d": 43, "Sn 5p": 33, "Ca 3d": 11, "Sn 5s": 4, "the rest": 9}, "states_at_the_fermi_level_per_eV_per_atom_of_its_element": {"Ca 3d": 0.3, "Ni 3d": 0.61, "Sn 5s": 0.055, "Sn 5p": 0.46}}, "ground_state": {"method": "r²SCAN", "program": "our DFT code", "energy_above_hull_meV_per_atom": 22, "magnetic_order": "none"}, "notes_on_the_results": {"notes": ["Within 1.5 eV of the Fermi level the density of states, per eV and atom and averaged over about 0.1 eV, is highest (2.25) at −1.45 eV. It stays above half of that from −2.68 to −1.02 eV, which reaches beyond those 1.5 eV. Within 1.5 eV of the Fermi level it is lowest (0.23) at the upper end of that range."]}, "run_times": {"this_property": ["Our DFT code, r²SCAN single point with density of states, 2 runs (5 atoms, 648 k-points, 4,335-point k-mesh for the density of states): 25 to 30 s each on 16 vCPUs (AMD EPYC).", "Of these, the runs added for the analysis of the shells (methods run: r²SCAN) used 6.7 vCPU-minutes.", "Of these, the runs added for the analysis of the Fermi level (methods run: r²SCAN) used 8.0 vCPU-minutes.", "A calculation may also rest on runs that weren't added for it."]}}